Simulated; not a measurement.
{"formula": "C16H18Br2N2NiO2S4", "space_group": "P-1", "property": "orbital make-up of the electronic states", "method": {"name": "r²SCAN+rVV10, with Löwdin's projections of the states", "program": "our DFT code", "known_error": "In our tests on 61 crystals, our DFT code and VASP agreed within 0.05 eV on a centre and 1 point on a share nine times in ten, but another choice of orbitals often changes a share by 10 to 60% of itself, and typically moves a centre by 0.1 eV, or by 0.3 for an early metal's d and 0.7 for a metal's p."}, "notes": ["Our DFT code projects the states on free atoms' orbitals, made orthogonal by Löwdin's method, and our own script averages over energy, so counts and shares are approximate.", "A shell's centre is the mean energy of the middle 80% of its filled states, over all its element's atoms, and its marks are the means around their 10% and 90% points. Its count includes its share of the bonds, so a formally empty shell has one too.", "What a shell has below the lowest energy that is counted, as in the 2s bands of N, O and F, is left out, so its count can be short.", "Energies are from the valence-band top, and states are counted down to −12 eV. A shell may have gaps between its marks, so its centre is a mean and needn't be a level. Weight in a distant band can pull a mark far out, and the centre too.", "The shares of the highest filled and the lowest empty state are means over any states that are degenerate with them. Those within 0.3 eV can differ, since a flatter band nearby can outweigh that state.", "The rest of the states lies in shells that aren't named, such as most elements' outer s, or in no orbital, as between the atoms. Most metals' empty p shells aren't projected on, so their neighbours' counts and shares take in part of that weight.", "These states are calculated without spin–orbit coupling, which would split Br 4p.", "The remaining notes are on the crystal's structure and ground state.", "Without a U, the gap in r²SCAN+rVV10 of a compound with moments on an open d shell can be several times too narrow.", "r²SCAN+rVV10 can choose the wrong magnetic order, or give one to a crystal that really has none."], "caution": "The crystal's structure or ground state is in some doubt; see the notes after the results.", "structure": {"cell": {"a": 6.658, "b": 9.028, "c": 9.625, "alpha": 75.61, "beta": 72.66, "gamma": 79.24}, "sites": [["N", "2i", 0.0592, 0.2286, 0.9191], ["H", "2i", 0.1846, 0.7188, 0.1832], ["H", "2i", 0.1455, 0.8378, 0.5369], ["H", "2i", 0.1832, 0.6478, 0.7543], ["H", "2i", 0.3031, 0.9862, 0.4318], ["H", "2i", 0.3043, 0.1975, 0.0171], ["H", "2i", 0.3979, 0.465, 0.912], ["H", "2i", 0.4096, 0.7642, 0.3071], ["H", "2i", 0.3811, 0.2178, 0.6239], ["H", "2i", 0.4488, 0.6376, 0.4722], ["Ni", "1a", 0, 0, 0], ["C", "2i", 0.0156, 0.5233, 0.2256], ["C", "2i", 0.0566, 0.6742, 0.165], ["C", "2i", 0.15, 0.5301, 0.7997], ["C", "2i", 0.2173, 0.2793, 0.9462], ["C", "2i", 0.2586, 0.9163, 0.7394], ["C", "2i", 0.2679, 0.4285, 0.8881], ["C", "2i", 0.3071, 0.868, 0.4958], ["C", "2i", 0.4556, 0.7559, 0.4086], ["O", "2i", 0.3869, 0.8634, 0.6226], ["S", "2i", 0.0004, 0.0182, 0.2465], ["S", "2i", 0.3639, 0.9107, 0.8809], ["Br", "2i", 0.1947, 0.3905, 0.3361]], "relaxed_in": "r²SCAN+rVV10", "starting_structure": "a measured one from the Crystallography Open Database"}, "values": {"filled_shells": {"N 2p": {"electrons_per_atom": 3.1, "centre_eV": -5.62, "lower_mark_eV": -8.8, "upper_mark_eV": -3.0}, "H 1s": {"electrons_per_atom": 0.6, "centre_eV": -6.38, "lower_mark_eV": -9.5, "upper_mark_eV": -4.2}, "Ni 3d": {"electrons_per_atom": 8.4, "centre_eV": -2.22, "lower_mark_eV": -4.4, "upper_mark_eV": -1.0}, "C 2p": {"electrons_per_atom": 2.5, "centre_eV": -6.11, "lower_mark_eV": -9.1, "upper_mark_eV": -3.1}, "O 2p": {"electrons_per_atom": 3.9, "centre_eV": -5.96, "lower_mark_eV": -9.6, "upper_mark_eV": -2.6}, "S 3p": {"electrons_per_atom": 4.3, "centre_eV": -2.89, "lower_mark_eV": -6.8, "upper_mark_eV": -1.0}, "Br 4p": {"electrons_per_atom": 4.9, "centre_eV": -3.8, "lower_mark_eV": -6.8, "upper_mark_eV": -2.3}}, "shares_within_0.3_eV_of_the_valence_band_top_percent": {"S 3p": 74, "Ni 3d": 21, "C 2p": 1, "the rest": 2}, "shares_within_0.3_eV_of_the_conduction_band_bottom_percent": {"C 2p": 50, "N 2p": 18, "Ni 3d": 14, "S 3p": 9, "H 1s": 1, "O 2p": 1, "the rest": 6}, "shares_of_the_highest_filled_state_percent": {"S 3p": 75, "Ni 3d": 21, "C 2p": 1, "the rest": 2}, "shares_of_the_lowest_empty_state_percent": {"C 2p": 65, "N 2p": 27, "S 3p": 1, "the rest": 6}, "other_spins_edge_below_the_valence_band_top_eV": 0.9, "other_spins_edge_above_the_conduction_band_bottom_eV": 0.01, "top_and_bottom_have_opposite_spins": false}, "ground_state": {"method": "r²SCAN+rVV10", "program": "our DFT code", "energy_above_hull_meV_per_atom": 265, "magnetic_order": "ferromagnetic", "kind_of_order_is_decided_in_this_method": false}, "notes_on_the_results": {"notes": ["The remaining notes are on the crystal's structure and ground state.", "Its volume ends 6% smaller than in the measured structure from which it began. The calculation leaves out thermal and zero-point expansion.", "The magnetic order is undecided, since the lowest states are too close to rank with confidence.", "The gap depends on the order: in r²SCAN+rVV10 and on the same k-points, another state, with opposed spins and no net moment, has a gap that is 0.06 eV wider."]}, "run_times": {"this_property": ["Our DFT code, r²SCAN+rVV10 single point with density of states (45 atoms, 36 k-points, 441-point k-mesh for the density of states, spin-polarised): 6.1 min on 16 vCPUs (AMD EPYC)."]}}